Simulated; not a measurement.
{"formula": "Ag7S2F2", "space_group": "C2/m", "property": "electric field gradients and quadrupole couplings", "method": {"name": "r²SCAN", "program": "dft", "known_error": "In our tests on 74 crystals, 83 quadrupole couplings of various elements lay typically 10% from the measured ones, and within 25% four times in five, though small ones can be far off."}, "notes": ["The gradients are for atoms at rest. Vzz is the tensor's principal value of largest size. A coupling is the size of eQVzz/h, for the isotope's tabulated quadrupole moment Q (Stone, IAEA, INDC(NDS)-0833, 2021). A site's number counts its element's sites in the structure's order."], "caution": "Some of these results are doubtful; see the notes after them.", "values": {"sites": {"Ag1": {"Vzz_1e21_V_per_m2": -16.8, "asymmetry": 0.01}, "Ag2": {"Vzz_1e21_V_per_m2": -3.82, "asymmetry": 0.99}, "Ag3": {"Vzz_1e21_V_per_m2": 6.03, "asymmetry": 0.65}, "S": {"Vzz_1e21_V_per_m2": 7.97, "asymmetry": 0.05, "Vzz_axis": "at 61° to its shortest bond (to Ag)", "isotope": "33S", "quadrupole_coupling_size_MHz": 13.4, "highest_NQR_line_MHz": 6.69}, "F": {"Vzz_1e21_V_per_m2": 6.77, "asymmetry": 0.06}}}, "structure": {"cell": {"a": 10.017, "b": 7.877, "c": 5.459, "beta": 117.03}, "sites": [["Ag", "2a", 0, 0, 0], ["Ag", "4i", 0.4768, 0, 0.2243], ["Ag", "8j", 0.2446, 0.3243, 0.2371], ["S", "4i", 0.2549, 0, 0.3307], ["F", "4h", 0, 0.2091, 0.5]], "relaxed_in": "r²SCAN", "starting_structure": "a calculated one from the Alexandria database"}, "ground_state": {"method": "r²SCAN", "program": "dft", "energy_above_hull_meV_per_atom": 79, "magnetic_order": "none"}, "notes_on_the_results": {"notes": ["By Löwdin's projections, S's p orbital along the axis of Vzz holds 1.53 electrons, and the two across it 1.68 each on average. These counts move charge from anions to cations, so they compare only between sites with like neighbours, and to about 0.03 electron. In our tests an imbalance of under 0.2 electron followed the gradient poorly.", "At Ag1, Ag2, Ag3 and F, a coarser mesh of k-points may change the gradient by up to a quarter, or by 0.04 × 10²¹ V/m² where it is small.", "Where the asymmetry is near 1, Vzz's sign and axis say little."]}, "run_times": {"this_property": ["r²SCAN single point with electric field gradients, 2 runs (11 atoms): 19 s (960 k-points) and 19 s (540 k-points) on 16 vCPUs (Intel Xeon).", "r²SCAN single point (11 atoms, 540 k-points): 26 s on 16 vCPUs (Intel Xeon).", "Together these used 17 vCPU-minutes."]}}